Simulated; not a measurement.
{"formula": "C14H16O2Pd", "space_group": "C222_1", "property": "effective masses", "method": {"name": "r²SCAN+rVV10 without spin–orbit coupling or phonons, as the bare bands' conductivity masses, averaged over each edge's carriers at 300 K", "program": "The DFT code and BoltzTraP2 26.3.1"}, "notes": ["A carrier's mass is the harmonic mean over directions.", "The distance to the next band is the least at one k-point, among the states within 0.1 eV of the edge.", "Values are capped at 50 mₑ. A heavier mass is only rough, and the interpolation's noise can make it far too light.", "Coordinates of k are in the reciprocal axes of the conventional cell.", "The remaining notes are on the crystal's structure and ground state.", "In a crystal of molecules, the gap in r²SCAN+rVV10 was typically 35 to 45% narrower than by G₀W₀ in our tests."], "caution": "Some of these results are doubtful; see the notes after them.", "values": {"electron_mass_mₑ": 7.7, "electron_masses_by_direction_mₑ": {"along c": 4.1, "along b": 9.0, "along a": 32}, "electron_density_of_states_mass_mₑ": 7.9, "effective_density_of_conduction_states_at_300_K_per_cm3": 5.5e+20, "conduction_bottom_at": "Γ", "distance_to_the_next_conduction_band_eV": 0.0, "hole_mass_mₑ": 7.4, "hole_masses_by_direction_mₑ": {"along c": 2.9, "along b": 22, "along a": "over 50"}, "hole_density_of_states_mass_mₑ": 11, "effective_density_of_valence_states_at_300_K_per_cm3": 8.9e+20, "valence_top_at": "near k = (0.08, 0.64, 0)", "distance_to_the_next_valence_band_eV": 0.0}, "structure": {"cell": {"a": 6.789, "b": 15.798, "c": 10.611}, "sites": [["Pd", "4b", 0, 0.1744, 0.25], ["H", "8c", 0.1104, 0.0525, 0.8108], ["H", "8c", 0.1109, 0.4337, 0.8279], ["H", "8c", 0.1583, 0.1235, 0.4654], ["H", "8c", 0.1614, 0.4866, 0.3578], ["H", "8c", 0.1807, 0.215, 0.6339], ["H", "8c", 0.1847, 0.2149, 0.8704], ["H", "8c", 0.1954, 0.1098, 0.0541], ["H", "8c", 0.2153, 0.472, 0.1163], ["C", "8c", 0.002, 0.3025, 0.1117], ["C", "8c", 0.1002, 0.0826, 0.3919], ["C", "8c", 0.1025, 0.074, 0.1184], ["C", "8c", 0.1808, 0.2927, 0.3162], ["C", "8c", 0.1829, 0.2927, 0.186], ["C", "8c", 0.2028, 0.0039, 0.1912], ["C", "8c", 0.2464, 0.471, 0.8275], ["O", "8c", 0.0034, 0.313, 0.9954]], "relaxed_in": "r²SCAN+rVV10", "starting_structure": "a measured one from the Crystallography Open Database"}, "ground_state": {"method": "r²SCAN+rVV10", "program": "dft", "energy_above_hull_meV_per_atom": 212, "magnetic_order": "none"}, "notes_on_the_results": {"notes": ["The valence band comes within 0.02 eV of its top at a point near k = (0.11, 0.67, 0) too.", "Holes, whose edge lies at a point near k = (0.08, 0.64, 0): 2.87 mₑ along c, 21.9 along b and 100 along a, with a harmonic mean of 7.43. Their band comes within 0.02 eV of that edge at a point near k = (0.11, 0.67, 0). Their density-of-states mass, with all bands and valleys, is 10.8 mₑ. At the edge's own wavevector, the next band lies 0.16 eV lower. Among the states within 0.1 eV of the edge, that vertical distance falls to zero.", "HSE06 puts the valence top near k = (0, 0.67, 0), so the holes' masses may differ from these.", "The remaining notes are on the crystal's structure and ground state.", "Its volume ends 5% smaller than in the measured structure from which it began. The calculation leaves out thermal and zero-point expansion.", "The crystal's relaxation began in space group P2_1 with 66 atoms in the primitive cell, and ended within 0.03 Å of the higher symmetry of space group C222_1."], "on_the_method": {"known_error": "We have no test on crystals of molecules or on bands as narrow as its electrons' and holes', whose masses depend strongly on the functional, and whose real carriers often hop as small polarons."}}, "run_times": {"this_property": ["r²SCAN+rVV10 single point with band energies, 6 runs (66 atoms, 20 k-points): from 6 s (bands at 1 k-point) to 1.8 min (bands at 320 k-points) on 16 vCPUs, summing to 5.5 min.", "BoltzTraP2, band interpolation and Boltzmann transport (66 atoms, 8 bands, 452 irreducible k-points): 3 s on 4 vCPUs (AMD EPYC).", "Together these used 89 vCPU-minutes."]}}